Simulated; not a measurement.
{"formula": "MnAu3Zn", "space_group": "P2_1/m", "property": "electric field gradients and quadrupole couplings", "method": {"name": "r²SCAN", "program": "dft", "known_error": "These runs use the DFT code's usual PAW data, as the ground state did."}, "notes": ["The gradients are for atoms at rest. Vzz is the tensor's principal value of largest size. A coupling is the size of eQVzz/h, for the isotope's tabulated quadrupole moment Q (Stone, IAEA, INDC(NDS)-0833, 2021). A site's number counts its element's sites in the structure's order.", "Spin–orbit coupling is left out, which can move the gradients at and beside Au. In our tests it moved some heavy elements' by next to nothing, and Bi's in Bi₂Se₃ by over half.", "The gradients are those of the magnetic state, whose order, uneven filling of the orbitals or slight distortion can give a site a gradient or an asymmetry that the structure's symmetry forbids. Where it makes a site's atoms differ, the largest is given. An NQR line leaves out the hyperfine field of that order, which would split it.", "The remaining notes are on the crystal's structure and ground state.", "r²SCAN can give a metal moments that are too large, or that the real one lacks, and can choose the wrong order."], "caution": "Some of these results are doubtful; see the notes after them.", "structure": {"cell": {"a": 4.737, "b": 4.713, "c": 7.703, "beta": 107.96}, "sites": [["Mn", "2e", 0.1229, 0.25, 0.2987], ["Au", "2e", 0.5294, 0.25, 0.113], ["Au", "2e", 0.7244, 0.25, 0.5001], ["Au", "2e", 0.9168, 0.25, 0.889], ["Zn", "2e", 0.3219, 0.25, 0.7038]], "relaxed_in": "r²SCAN", "starting_structure": "a calculated one from the Alexandria database"}, "values": {"sites": {"Mn": {"Vzz_1e21_V_per_m2": 0.44, "asymmetry": 0.98, "isotope": "55Mn", "quadrupole_coupling_size_MHz": 3.51, "highest_NQR_line_MHz": 0.932}, "Au1": {"Vzz_1e21_V_per_m2": -10.1, "asymmetry": 0.03, "Vzz_axis": "along its bonds to Au and Zn", "isotope": "197Au", "quadrupole_coupling_size_MHz": 133, "highest_NQR_line_MHz": 66.7}, "Au2": {"Vzz_1e21_V_per_m2": -16.7, "asymmetry": 0.01, "Vzz_axis": "towards a neighbouring Au", "isotope": "197Au", "quadrupole_coupling_size_MHz": 221, "highest_NQR_line_MHz": 111}, "Au3": {"Vzz_1e21_V_per_m2": -10.5, "asymmetry": 0.07, "Vzz_axis": "along its bonds to Au and Mn", "isotope": "197Au", "quadrupole_coupling_size_MHz": 140, "highest_NQR_line_MHz": 69.8}, "Zn": {"Vzz_1e21_V_per_m2": 0.75, "asymmetry": 0.04, "isotope": "67Zn", "quadrupole_coupling_size_MHz": 2.21, "highest_NQR_line_MHz": 0.664}}}, "ground_state": {"method": "r²SCAN", "program": "dft", "energy_above_hull_meV_per_atom": 21, "magnetic_order": "antiferromagnetic"}, "notes_on_the_results": {"notes": ["By Löwdin's projections in the DFT code, Au1's d orbitals hold 9.76 electrons, and dxy + dx²−y² − (dxz + dyz)/2 − dz² is +0.01, with z along the axis of Vzz; Au2's d orbitals hold 9.74 electrons, and dxy + dx²−y² − (dxz + dyz)/2 − dz² is +0.02, with z along the axis of Vzz; Au3's d orbitals hold 9.75 electrons, and dxy + dx²−y² − (dxz + dyz)/2 − dz² is +0.02, with z along the axis of Vzz. These counts move charge from anions to cations, so they compare only between sites with like neighbours, and to about 0.03 electron. A positive imbalance makes Vzz more positive, but uneven p orbitals, which aren't counted, often outweigh it.", "The gradient at Au1, Au2 and Au3 is less sure than the known error says. Those of linear gold(I) were 11 to 38% too small, and those of square-planar gold(III) up to 1.9 mm/s off, most of all where the measured one is near zero.", "At Mn and Zn, a coarser mesh of k-points may change the gradient by up to a quarter, or by 0.04 × 10²¹ V/m² where it is small.", "Where the asymmetry is near 1, Vzz's sign and axis say little.", "The remaining notes are on the crystal's structure and ground state.", "Against the structure on which the magnetic orders were first compared, the lowest one's relaxation strains the crystal by up to 1.2% and shifts atoms by up to 0.12 Å."]}, "run_times": {"this_property": ["r²SCAN single point with electric field gradients (10 atoms, 2,304 k-points, spin-polarised): 5.0 min on 16 vCPUs (Intel Xeon).", "r²SCAN single point with electric field gradients on a coarser k-mesh as a check (10 atoms, 1,200 k-points, spin-polarised): 94 s on 16 vCPUs (Intel Xeon).", "r²SCAN single point (10 atoms, 792 k-points, spin-polarised): 2.8 min on 16 vCPUs (AMD EPYC).", "Together these used 2.5 vCPU-hours."]}}